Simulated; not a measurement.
{"material": "amorphous SiO₂/largely crystalline HfO₂ with an oxide layer of 50% Rb and 50% Zr", "family": "dipole layers between amorphous silica and largely crystalline hafnia", "design": {"dopant": "Rb", "codopant": "Zr", "share": 50}, "added_cations_1e14_per_cm2": {"Rb": 3.63, "Zr": 3.63}, "method": "Learned potentials made this structure. NEP89 quenched the two films, and PET-MAD relaxed them, and then, with every mass set to 25 u, melted the middle of the stack at 5000 K, held it at 3200 K for 4.5 ps, cooled it to 1400 K in 9 ps and then to 100 K, and relaxed it. r²SCAN at 500 eV (PAW, Γ point, dipole correction) then relaxed it for up to 12 steps, towards 0.12 eV/Å. Atoms tagged 0 stayed where the potentials put them, and those tagged 2 moved as one body. The undoped stacks' and crystalline oxides' values were calculated beforehand in the DFT code, with the same PAW files. A threshold shift is the vacuum step of a blank, which is the same stack with a layer of HfO₂, less this stack's.", "check_against_measurements": "This method missed its check: for six elements, differences between mean shifts were 0.32 V off, where 0.25 was allowed and predicting no change gives 0.44. That supports a large change's direction, and not its size. The other quantities are unchecked. No measured shift was compared for Rb. No measured shift was compared for Zr.", "limits": "There is no silicon channel, gate metal or fixed charge, and the layer was put at the interface by hand. The potentials have no explicit long-range electrostatics. PET-MAD's energies favour large dipoles more than r²SCAN's do, so it probably exaggerates differences between layers. The slab's free faces can set its gap. The melt's height is fixed by an assumed volume for each oxide, which the added thickness mostly repeats.", "note": "This is one small glass. Its step scatters from glass to glass by 0.6 to 1.2 V, depending on the layer, so only the mean of many is a prediction. A state's shares are as the DFT code divides it among the atoms, and another division would give other shares.", "zero_of_the_shifts": "The blank only adds HfO₂ to HfO₂, which should shift nothing, yet its vacuum step lies 0.26 ± 0.05 V from that of the stack with no layer, for an unknown cause. So the zero of these shifts is unsure by about that much, and those from the blank were mostly more negative than the measured ones.", "threshold_shift_of_all_cells_V": {"mean": -1.13, "standard_error": 0.084, "cells": 127, "mean_from_the_stack_with_no_layer": -0.869}, "r2SCAN": {"vacuum_step_hafnia_less_silica_eV": 0.507, "slab_gap_eV": 3.86, "highest_filled_state_shares": {"Si": 0.0, "O": 0.95, "Hf": 0.05, "Rb": 0.0, "Zr": 0.0}, "lowest_empty_state_shares": {"Si": 0.24, "O": 0.72, "Hf": 0.0, "Rb": 0.04, "Zr": 0.0}, "threshold_shift_V": -1.88, "largest_force_left_eV_per_angstrom": 0.068, "dopants": {"Rb": {"effective_coordination_number": 5.91, "oxygen_bond_angstrom": 2.947, "share_of_its_oxygens_on_Si": 0.47, "share_of_its_oxygens_on_Hf": 0.47}, "Zr": {"effective_coordination_number": 5.24, "oxygen_bond_angstrom": 2.063, "share_of_its_oxygens_on_Si": 0.11, "share_of_its_oxygens_on_Hf": 0.79}}, "Si_O_Si_bridges": 46, "oxygens_on_one_Si": 4, "O_O_bonds": 0}, "structure_from_the_learned_potentials": {"cell_angstrom": [10.5, 10.5, 29.0], "elements": "Si Si Si O Si O Si O O O O Si Si Si Si O O Si O Si Si O O Si O Si O O Si O O Si O Si O Si Si O Si Si Si O O O O O O O O Si O O O O Si O O O O O O O O O O O O O O O O O O Hf Hf O O O O O O O O O Hf O O O O O O O O Hf O O O Hf O Hf O O Hf O Hf Hf Hf O O O Hf O O Hf Hf O O Hf O O Hf Hf O O O Hf Hf O O Hf Hf O Hf O O O O Hf Hf O O Hf O O Rb O Zr O O O O Zr Rb O O O Rb Zr Zr O O Rb", "tags": "101111000111011101011101101001101000010001110000010101001001000001010111211112112111222122212111221211221122222222112222112121111211212112121221111111111111111111", "positions_angstrom": [[2.999, 6.349, 11.404], [4.583, 10.281, 6.075], [5.765, 5.807, 10.942], [8.824, 1.127, 9.759], [10.018, 9.689, 11.465], [8.227, 3.938, 10.067], [7.96, 3.932, 8.461], [3.571, 0.845, 5.317], [2.392, 4.998, 7.579], [1.784, 2.281, 11.679], [5.899, 6.799, 9.665], [8.474, 5.164, 11.116], [2.43, 1.911, 5.834], [1.996, 0.782, 11.134], [5.242, 2.734, 10.449], [2.985, 0.767, 9.838], [4.439, 0.126, 7.678], [2.778, 3.36, 12.356], [9.932, 1.533, 7.333], [9.226, 3.384, 13.263], [8.033, 1.264, 11.163], [2.481, 4.854, 11.739], [4.771, 2.489, 8.856], [1.89, 8.963, 13.04], [5.548, 4.312, 10.41], [3.667, 1.329, 8.48], [3.027, 6.535, 9.784], [2.744, 3.464, 5.406], [8.448, 7.494, 6.632], [8.489, 10.265, 11.747], [2.621, 10.182, 12.184], [3.612, 7.319, 6.362], [4.583, 6.394, 11.88], [7.721, 10.218, 5.894], [0.664, 5.128, 5.713], [2.115, 6.365, 8.411], [6.062, 6.389, 8.101], [8.488, 2.305, 12.28], [2.249, 4.91, 5.954], [8.604, 1.15, 8.187], [9.87, 1.815, 5.73], [2.31, 7.53, 12.29], [10.065, 8.56, 10.321], [8.855, 6.386, 10.164], [9.361, 3.34, 5.392], [0.924, 1.578, 5.265], [7.606, 2.42, 8.002], [9.434, 7.773, 7.91], [8.337, 8.736, 5.591], [9.888, 7.299, 9.36], [4.711, 6.505, 7.24], [4.218, 2.716, 11.736], [7.852, 10.403, 7.506], [6.432, 1.631, 10.858], [9.651, 4.77, 6.136], [9.295, 4.494, 7.708], [0.668, 6.378, 9.092], [6.132, 10.405, 5.548], [3.072, 6.178, 5.306], [8.251, 3.765, 14.479], [4.128, 8.732, 5.776], [7.008, 7.414, 7.326], [8.808, 6.131, 5.801], [6.715, 4.896, 8.09], [2.352, 7.602, 7.372], [0.262, 9.124, 12.809], [8.712, 0.802, 5.15], [2.154, 1.466, 16.159], [2.51, 1.845, 7.461], [9.46, 4.711, 12.29], [7.106, 5.713, 11.842], [0.114, 2.856, 13.803], [8.708, 1.629, 23.776], [3.156, 6.774, 19.7], [8.377, 10.295, 19.677], [7.042, 6.869, 18.114], [4.512, 6.687, 18.209], [8.678, 3.38, 21.822], [1.832, 10.058, 17.894], [6.794, 1.76, 16.453], [1.023, 8.615, 23.85], [4.579, 8.663, 20.052], [4.525, 5.079, 20.185], [0.912, 4.923, 16.171], [4.832, 5.117, 22.306], [8.711, 8.621, 23.786], [8.675, 10.368, 21.83], [7.296, 1.472, 19.977], [5.952, 3.37, 22.01], [3.462, 1.621, 23.788], [8.68, 6.879, 21.821], [4.553, 1.568, 20.197], [0.708, 6.873, 22.021], [3.08, 3.325, 19.639], [4.266, 0.323, 17.975], [7.266, 5.168, 19.976], [3.463, 8.612, 23.776], [7.422, 6.87, 23.403], [2.023, 1.476, 19.747], [10.088, 5.125, 22.308], [9.256, 4.193, 17.95], [9.86, 5.128, 20.18], [7.416, 3.375, 23.402], [3.428, 6.85, 21.828], [8.431, 6.83, 19.695], [3.176, 10.357, 19.68], [10.088, 8.62, 22.319], [3.422, 10.374, 21.832], [3.423, 3.361, 21.823], [3.461, 5.108, 23.782], [10.088, 1.622, 22.315], [1.021, 1.623, 23.845], [1.018, 5.123, 23.84], [7.419, 10.372, 23.41], [5.791, 8.39, 18.435], [2.019, 5.096, 19.778], [0.7, 3.372, 22.024], [2.172, 10.368, 23.42], [6.272, 8.618, 23.834], [0.701, 10.37, 22.036], [8.528, 3.456, 19.761], [5.882, 5.076, 18.426], [6.267, 5.121, 23.832], [2.366, 9.041, 14.574], [8.708, 5.129, 23.773], [1.152, 3.091, 15.469], [5.826, 1.633, 18.561], [6.575, 4.778, 16.478], [6.86, 10.203, 18.078], [2.171, 6.864, 23.413], [0.586, 5.191, 18.203], [2.056, 8.604, 20.028], [4.831, 1.622, 22.312], [9.824, 8.6, 20.23], [6.269, 1.628, 23.835], [9.855, 1.784, 19.837], [7.318, 8.576, 19.941], [4.839, 8.616, 22.31], [0.611, 1.384, 18.126], [5.947, 10.371, 22.026], [9.78, 6.958, 18.151], [2.172, 3.368, 23.411], [5.954, 6.867, 22.012], [1.503, 3.29, 18.155], [3.321, 6.441, 15.643], [0.492, 0.319, 10.838], [0.572, 8.535, 18.625], [4.503, 3.346, 18.209], [2.737, 3.443, 13.951], [10.077, 2.212, 16.522], [7.419, 9.351, 14.676], [6.413, 10.271, 15.905], [8.423, 6.872, 15.455], [4.711, 0.454, 14.959], [7.021, 3.279, 18.422], [5.026, 8.826, 16.558], [5.621, 9.335, 12.533], [3.262, 10.315, 16.11], [8.025, 3.374, 16.495], [1.808, 6.941, 18.067], [9.781, 10.209, 18.191], [5.378, 3.133, 14.446]]}, "structure_after_r2SCAN": {"cell_angstrom": [10.5, 10.5, 29.0], "elements": "Si Si Si O Si O Si O O O O Si Si Si Si O O Si O Si Si O O Si O Si O O Si O O Si O Si O Si Si O Si Si Si O O O O O O O O Si O O O O Si O O O O O O O O O O O O O O O O O O Hf Hf O O O O O O O O O Hf O O O O O O O O Hf O O O Hf O Hf O O Hf O Hf Hf Hf O O O Hf O O Hf Hf O O Hf O O Hf Hf O O O Hf Hf O O Hf Hf O Hf O O O O Hf Hf O O Hf O O Rb O Zr O O O O Zr Rb O O O Rb Zr Zr O O Rb", "tags": "101111000111011101011101101001101000010001110000010101001001000001010111211112112111222122212111221211221122222222112222112121111211212112121221111111111111111111", "positions_angstrom": [[3.024, 6.237, 11.349], [4.583, 10.281, 6.075], [5.806, 5.763, 10.945], [8.879, 1.087, 9.731], [10.03, 9.644, 11.478], [8.242, 3.906, 10.052], [7.96, 3.932, 8.461], [3.571, 0.845, 5.317], [2.392, 4.998, 7.579], [1.87, 2.184, 11.635], [5.918, 6.776, 9.672], [8.52, 5.134, 11.09], [2.43, 1.911, 5.834], [2.029, 0.682, 11.11], [5.303, 2.697, 10.428], [2.996, 0.686, 9.796], [4.439, 0.126, 7.678], [2.864, 3.257, 12.312], [9.932, 1.533, 7.333], [9.417, 3.338, 13.143], [8.095, 1.228, 11.134], [2.546, 4.732, 11.663], [4.771, 2.489, 8.856], [1.91, 8.811, 12.953], [5.59, 4.277, 10.399], [3.667, 1.329, 8.48], [3.076, 6.462, 9.735], [2.744, 3.464, 5.406], [8.448, 7.494, 6.632], [8.507, 10.234, 11.723], [2.645, 10.044, 12.116], [3.612, 7.319, 6.362], [4.597, 6.327, 11.86], [7.721, 10.218, 5.894], [0.664, 5.128, 5.713], [2.115, 6.365, 8.411], [6.062, 6.389, 8.101], [8.621, 2.277, 12.187], [2.249, 4.91, 5.954], [8.604, 1.15, 8.187], [9.87, 1.815, 5.73], [2.244, 7.398, 12.15], [10.037, 8.531, 10.322], [8.832, 6.346, 10.097], [9.361, 3.34, 5.392], [0.924, 1.578, 5.265], [7.606, 2.42, 8.002], [9.434, 7.773, 7.91], [8.337, 8.736, 5.591], [9.882, 7.285, 9.358], [4.711, 6.505, 7.24], [4.293, 2.62, 11.694], [7.852, 10.403, 7.506], [6.506, 1.605, 10.81], [9.651, 4.77, 6.136], [9.295, 4.494, 7.708], [0.678, 6.388, 9.098], [6.132, 10.405, 5.548], [3.072, 6.178, 5.306], [8.429, 3.701, 14.334], [4.128, 8.732, 5.776], [7.008, 7.414, 7.326], [8.808, 6.131, 5.801], [6.715, 4.896, 8.09], [2.352, 7.602, 7.372], [0.286, 9.045, 12.791], [8.712, 0.802, 5.15], [2.334, 1.136, 15.89], [2.51, 1.845, 7.461], [9.593, 4.691, 12.181], [7.155, 5.669, 11.832], [0.301, 2.789, 13.644], [8.93, 1.256, 23.481], [3.372, 6.417, 19.422], [8.588, 9.911, 19.385], [7.262, 6.51, 17.83], [4.728, 6.327, 17.931], [8.9, 3.007, 21.527], [2.054, 9.704, 17.62], [7.015, 1.399, 16.163], [1.246, 8.242, 23.555], [4.782, 8.304, 19.75], [4.73, 4.696, 19.884], [1.047, 4.706, 15.938], [5.055, 4.744, 22.011], [8.934, 8.248, 23.491], [8.898, 9.995, 21.535], [7.516, 1.089, 19.693], [6.175, 2.998, 21.715], [3.685, 1.249, 23.493], [8.903, 6.506, 21.526], [4.77, 1.202, 19.903], [0.93, 6.501, 21.726], [3.307, 2.969, 19.337], [4.494, -0.038, 17.698], [7.481, 4.805, 19.7], [3.686, 8.239, 23.481], [7.644, 6.497, 23.107], [2.239, 1.137, 19.418], [10.31, 4.752, 22.012], [9.45, 3.86, 17.692], [10.078, 4.769, 19.892], [7.639, 3.002, 23.107], [3.651, 6.478, 21.533], [8.641, 6.47, 19.413], [3.391, 9.998, 19.408], [10.31, 8.247, 22.024], [3.645, 10.001, 21.536], [3.646, 2.989, 21.527], [3.684, 4.735, 23.487], [10.311, 1.25, 22.019], [1.244, 1.25, 23.55], [1.241, 4.75, 23.545], [7.642, 9.999, 23.115], [6.006, 8.022, 18.147], [2.238, 4.721, 19.488], [0.923, 3.0, 21.729], [2.395, 9.996, 23.125], [6.495, 8.245, 23.539], [0.924, 9.997, 21.741], [8.739, 3.092, 19.489], [6.092, 4.719, 18.16], [6.489, 4.748, 23.536], [2.454, 8.765, 14.447], [8.931, 4.756, 23.478], [1.34, 2.855, 15.358], [6.053, 1.261, 18.284], [6.731, 4.418, 16.239], [7.091, 9.828, 17.776], [2.394, 6.492, 23.118], [0.785, 4.867, 17.964], [2.258, 8.256, 19.76], [5.054, 1.249, 22.017], [10.025, 8.237, 19.933], [6.492, 1.255, 23.54], [10.078, 1.43, 19.53], [7.512, 8.21, 19.662], [5.062, 8.243, 22.014], [0.814, 1.014, 17.841], [6.17, 9.999, 21.731], [9.994, 6.613, 17.876], [2.394, 2.996, 23.116], [6.176, 6.494, 21.716], [1.723, 2.956, 17.765], [3.517, 6.145, 15.396], [0.509, 0.259, 10.835], [0.794, 8.182, 18.348], [4.718, 2.967, 17.908], [2.913, 3.331, 13.896], [10.238, 1.878, 16.255], [7.56, 9.034, 14.314], [6.6, 9.915, 15.615], [8.61, 6.555, 15.234], [4.904, 0.122, 14.682], [7.23, 2.909, 18.16], [5.236, 8.47, 16.265], [5.661, 9.216, 12.271], [3.459, 10.016, 15.885], [8.227, 3.029, 16.266], [2.032, 6.596, 17.81], [10.0, 9.85, 17.9], [5.536, 2.835, 14.308]]}, "run_times": ["melt and quench of 2 cells with the learned potential PET-MAD, 64 runs (162 atoms): 2,123 to 4,220 s each on 4 vCPUs (AMD EPYC, Intel Xeon).", "r²SCAN relaxation, 127 runs (162 atoms): 100 to 1,238 s each on 16 vCPUs (AMD EPYC, Intel Xeon).", "HSE06 single point, 4 runs (162 atoms): 411 to 592 s each on 16 vCPUs (AMD EPYC)."]}